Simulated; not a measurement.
{"formula": "WFe2Ni2", "space_group": "C2/m", "property": "magnetocrystalline anisotropy and orbital moments", "method": {"name": "r²SCAN with spin–orbit coupling, in the projected form, by second variation, summed by tetrahedra", "program": "dft", "known_error": "On 20 ferromagnetic metals in our tests, given their measured structures and orders, it had the measured easy direction for 16 and the anisotropy constant within a factor of two for 10, but another order can reverse its sign. r²SCAN has no unique form for spins that can tilt. On 60 random magnets with small cells, in the DFT code but with smearing, older PAW data and coarser k-meshes, the spin–orbit part in its multicollinear form, which we trust less, differed from the projected form's by a median of 21%, and had the other sign for 6. In the projected form, second variation came within 10% of self-consistent runs for 56 of the 58 of those that had both."}, "notes": ["The anisotropy field is 2K/M, the magnetic hardness is √(K/μ₀M²), and the bound on the energy product is for a coercivity as large as that field.", "With so heavy an element, second variation can be a third off a self-consistent result.", "The anisotropy is for 0 K, and includes the dipolar energy. We haven't tested the orbital moments against measurements.", "The remaining notes are on the crystal's structure and ground state.", "r²SCAN puts the magnetic metals Cr, Fe and Co too low in energy beside many of their compounds, so one that has been made can seem unstable, most of all where that element is among its competing phases.", "r²SCAN can give a metal moments that are too large, or that the real one lacks, and can choose the wrong order."], "values": {"anisotropy_constant_MJ_per_m3": 2.25, "anisotropy_energy_meV_per_magnetic_atom": 0.42, "easy_axis": "[1 0 0.94]", "hard_axis": "b", "direction_is_clear_of_the_k_point_error": true, "anisotropy_field_T": 5.6, "magnetic_hardness_parameter": 1.65, "bound_on_the_energy_product_kJ_per_m3": 206, "spin_magnetisation_T": 1.02, "orbital_moments_μB": {"spins along [1 0 0.94]": {"W": 0.032, "Fe": 0.059, "Ni": 0.028}, "spins along [0.03 0 1]": {"W": 0.017, "Fe": 0.065, "Ni": 0.027}}}, "structure": {"cell": {"a": 8.083, "b": 3.58, "c": 5.794, "beta": 134.4}, "sites": [["W", "2a", 0, 0, 0], ["Fe", "4i", 0.407, 0, 0.2114], ["Ni", "4i", 0.1986, 0, 0.5969]], "relaxed_in": "r²SCAN", "starting_structure": "a calculated one from the Alexandria database"}, "ground_state": {"method": "r²SCAN", "program": "dft", "energy_above_hull_meV_per_atom": 168, "magnetic_order": "ferromagnetic"}, "notes_on_the_results": {"notes": ["Spin–orbit coupling is added to the collinear state by second variation. In r²SCAN the spin moments within atomic spheres are W −0.49, Fe 2.67, Ni 0.37 μB. The magnetic atoms are taken to be those of Fe.", "The easiest direction is [1 0 0.94]. Spins along [0.03 0 1] cost 0.42 meV per magnetic atom more, and along b, the hardest, 0.64. The barrier between the first two is K = 2.25 MJ/m³, to within about 0.12 from the k-points and how they are summed.", "In meV per magnetic atom, the energy along [0.03 0 1] less that along [1 0 0.94] is made of +0.47 from spin–orbit coupling in second variation with smearing, −0.05 from removing the smearing and +0.00 from the dipolar fields between the atoms (without a sample's shape). Half the change in each element's spin–orbit energy is W +0.54, Fe +0.03, Ni −0.08. That splits what two elements cause together equally between them, and would add up to the first part if second order were exact.", "Orbital moments are means over a site's atoms, projected on orthogonalised (Löwdin) atomic orbitals, in second variation, and positive where parallel to the atom's spin.", "The dipolar part is summed over the spin density of the run without spin–orbit coupling. It leaves out each atom's field on itself, taking an atom to be all the points that lie nearest to it.", "In its projected form, r²SCAN sees the spin density only along the direction that is being tested, so a tilt of the spins away from that direction has no exchange field.", "The finest k-mesh has 6,912 points. The directions' energies are summed on it by tetrahedra, which have no smearing but converge more slowly with the k-mesh. The density, the spin and orbital moments and the elements' shares have a Gaussian smearing of 0.1 eV. The PAW data and the cutoff, of 561 eV, are the defaults of the DFT code."]}, "run_times": {"this_property": ["r²SCAN single point (5 atoms, 864 k-points, spin-polarised): 32 s on 4 vCPUs (Intel Xeon).", "NumPy and SciPy, dipolar sum over the spin density: 3 s on 4 vCPUs (Intel Xeon).", "r²SCAN single point with force-theorem magnetic anisotropy, continued from the converged state (5 atoms, 864 k-points, 6,912-point k-mesh for the non-self-consistent bands, spin-polarised): 5.5 min on 4 vCPUs (Intel Xeon).", "Together these used 24 vCPU-minutes."]}}